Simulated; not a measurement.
{"formula": "ScZr2Ni", "space_group": "P4mm", "property": "magnetic ground state among collinear orders", "method": {"name": "r²SCAN", "program": "dft", "known_error": "On metals with no moment on V to Ni or in an f shell in our tests, it told rightly whether a magnet has a net moment or is an antiferromagnet in 4 of 7, gave moments to 7 of 18 that have no magnetic order, and made weak magnets' moments several times too large. Its competing phases and elements may have used any of our builds. Put on one zero, their energies agreed within 0.13 meV per atom in nine of ten, but about one magnetic run in fifty ended in another state."}, "notes": ["The moments are spins alone, and a site's is that within a sphere whose radius is about 0.4 of its atom's shortest bond.", "A label such as Zr1 counts that element's sites, in the structure's order.", "Plain r²SCAN's moments in the antiferromagnetic metals that we tested were about right where the measured ones are large, but 1 to 2 μB too high where those are about 2 μB or less. Plain r²SCAN also gives moments, small or large, to many metals that have no magnetic order."], "caution": "Some of these results are doubtful; see the notes after them.", "values": {"magnetic_order": "antiferromagnetic", "kind_of_order_is_decided_in_this_method": false, "net_moment_μB_per_formula_unit": 0.0, "site_moments_μB": {"Sc": [0.16, -0.16], "Zr1": [0.05, -0.05], "Zr2": [0.23, -0.23], "Ni": [0.12, -0.12]}, "list_of_orders": [{"order": "parallel spins (0.1 μB on Sc)", "energy_meV_per_magnetic_atom": 0}, {"order": "the ground state's order (spins opposed in none of the Ni–Ni pairs at 3.22 Å and all of the Ni–Zr2 pairs at 3.71 Å)", "energy_meV_per_magnetic_atom": 0.1}, {"order": "spins opposed in all of the Ni–Ni pairs at 3.22 Å (no moment on Sc, 0.1 μB on Zr and 0.3 μB on Ni)", "energy_meV_per_magnetic_atom": 1.3}]}, "structure": {"cell": {"a": 3.215, "c": 7.659}, "sites": [["Sc", "1a", 0, 0, 0], ["Zr", "1a", 0, 0, 0.4086], ["Zr", "1b", 0.5, 0.5, 0.6908], ["Ni", "1b", 0.5, 0.5, 0.2058]], "relaxed_in": "r²SCAN", "starting_structure": "a calculated one from the Alexandria database"}, "ground_state": {"method": "r²SCAN", "program": "dft", "energy_above_hull_meV_per_atom": 93}, "notes_on_the_results": {"notes": ["By their coarse meshes of k-points, the list's energies can be several meV off.", "Another structure of this formula, one from Alexandria in space group Cmcm, lies 41 meV per atom below the crystal.", "The magnetic order is undecided, since the lowest states are too close to rank with confidence. One of them has a net moment of 0.7 μB per formula unit, and the values are for another. Spins are parallel out to 3.28 Å, and opposed in all of the Ni–Zr2 pairs at 3.71 Å and in none at 3.94 Å. The spins form (001) layers 1.6 to 3.7 Å apart, three up and three down. DFT often gives a metal weak moments that the real one lacks, so this one's may not be real.", "This is the lowest state found from eight collinear starts. The list's distances and energies, per magnetic atom, are from rougher runs with fewer k-points, on the structure relaxed from parallel spins. With the full k-points, and relaxed only where that promised a gain, this state lies 0.3 meV per magnetic atom below parallel spins. Relaxing this order promised next to no gain, so its structure is the one to which the parallel start relaxed. The list leaves out the state without moments, which lies at +7.9. The atoms that count as magnetic here are all of the Sc, half of the Zr and all of the Ni."]}}